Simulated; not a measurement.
{"formula": "Ag2Ga8Al", "space_group": "C2/m", "property": "electric field gradients and quadrupole couplings", "method": {"name": "r²SCAN", "program": "dft", "known_error": "In our tests on 74 crystals, 83 quadrupole couplings of various elements lay typically 10% from the measured ones, and within 25% four times in five, though small ones can be far off."}, "notes": ["The gradients are for atoms at rest. Vzz is the tensor's principal value of largest size. A coupling is the size of eQVzz/h, for the isotope's tabulated quadrupole moment Q (Stone, IAEA, INDC(NDS)-0833, 2021). A site's number counts its element's sites in the structure's order."], "caution": "Some of these results are doubtful; see the notes after them.", "structure": {"cell": {"a": 11.034, "b": 8.287, "c": 4.66, "beta": 101.14}, "sites": [["Ag", "4i", 0.1293, 0, 0.5604], ["Ga", "4i", 0.2516, 0, 0.1255], ["Ga", "4i", 0.3751, 0, 0.6867], ["Ga", "8j", 0.0654, 0.2912, 0.7843], ["Al", "2a", 0, 0, 0]], "relaxed_in": "r²SCAN", "starting_structure": "a calculated one from the Alexandria database"}, "values": {"sites": {"Ag": {"Vzz_1e21_V_per_m2": 5.54, "asymmetry": 0.56}, "Ga1": {"Vzz_1e21_V_per_m2": 5.69, "asymmetry": 0.9, "isotope": "69Ga", "quadrupole_coupling_size_MHz": 23.5, "highest_NQR_line_MHz": 13.3}, "Ga2": {"Vzz_1e21_V_per_m2": -5.48, "asymmetry": 0.07, "isotope": "69Ga", "quadrupole_coupling_size_MHz": 22.7, "highest_NQR_line_MHz": 11.3}, "Ga3": {"Vzz_1e21_V_per_m2": -2.92, "asymmetry": 0.09, "isotope": "69Ga", "quadrupole_coupling_size_MHz": 12.1, "highest_NQR_line_MHz": 6.04}, "Al": {"Vzz_1e21_V_per_m2": -0.95, "asymmetry": 0.48, "Vzz_axis": "at 41° to its shortest bond (to Ag)", "isotope": "27Al", "quadrupole_coupling_size_MHz": 3.36, "highest_NQR_line_MHz": 0.967}}}, "ground_state": {"method": "r²SCAN", "program": "dft", "energy_above_hull_meV_per_atom": 103, "magnetic_order": "none"}, "notes_on_the_results": {"notes": ["At Al, a coarser mesh of k-points changes the gradient by 7%.", "By Löwdin's projections, Al's p orbital along the axis of Vzz holds 0.87 electrons, and the two across it 0.72 each on average. These counts move charge from anions to cations, so they compare only between sites with like neighbours, and to about 0.03 electron. In our tests an imbalance of under 0.2 electron followed the gradient poorly.", "At Ag, Ga1, Ga2 and Ga3, a coarser mesh of k-points may change the gradient by up to a quarter, or by 0.04 × 10²¹ V/m² where it is small.", "Where the asymmetry is near 1, Vzz's sign and axis say little."]}, "run_times": {"this_property": ["r²SCAN single point with electric field gradients, 2 runs (11 atoms): 11 s (441 k-points) and 20 s (1,000 k-points) on 16 vCPUs (AMD EPYC).", "r²SCAN single point (11 atoms, 441 k-points): 21 s on 16 vCPUs (AMD EPYC).", "Together these used 14 vCPU-minutes."]}}